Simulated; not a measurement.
{"material": "amorphous SiO₂/largely crystalline HfO₂ with an oxide layer of 50% Ga and 50% Tc", "family": "dipole layers between amorphous silica and largely crystalline hafnia", "design": {"dopant": "Ga", "codopant": "Tc", "share": 50}, "added_cations_1e14_per_cm2": {"Ga": 3.63, "Tc": 3.63}, "method": "Learned potentials made this structure. NEP89 quenched the two films, and PET-MAD relaxed them, and then, with every mass set to 25 u, melted the middle of the stack at 5000 K, held it at 3200 K for 4.5 ps, cooled it to 1400 K in 9 ps and then to 100 K, and relaxed it. r²SCAN at 500 eV (PAW, Γ point, dipole correction) then relaxed it for up to 12 steps, towards 0.12 eV/Å. Atoms tagged 0 stayed where the potentials put them, and those tagged 2 moved as one body. The undoped stacks' and crystalline oxides' values were calculated beforehand in the DFT code, with the same PAW files. A threshold shift is the vacuum step of a blank, which is the same stack with a layer of HfO₂, less this stack's. In trials with Tc alone, no chain of bonds joined the silica to the hafnia in 8 of 11 cells. The shift of such a cell is that of two separate faces with the oxide between them, and not of a bonded gate stack.", "check_against_measurements": "This method missed its check: for six elements, differences between mean shifts were 0.32 V off, where 0.25 was allowed and predicting no change gives 0.44. That supports a large change's direction, and not its size. The other quantities are unchecked. No measured shift was compared for Ga. No measured shift was compared for Tc.", "limits": "There is no silicon channel, gate metal or fixed charge, and the layer was put at the interface by hand. The potentials have no explicit long-range electrostatics. PET-MAD's energies favour large dipoles more than r²SCAN's do, so it probably exaggerates differences between layers. The slab's free faces can set its gap. The melt's height is fixed by an assumed volume for each oxide, which the added thickness mostly repeats.", "note": "This is one small glass. Its step scatters from glass to glass by 0.6 to 1.2 V, depending on the layer, so only the mean of many is a prediction. A state's shares are as the DFT code divides it among the atoms, and another division would give other shares.", "zero_of_the_shifts": "The blank only adds HfO₂ to HfO₂, which should shift nothing, yet its vacuum step lies 0.26 ± 0.05 V from that of the stack with no layer, for an unknown cause. So the zero of these shifts is unsure by about that much, and those from the blank were mostly more negative than the measured ones. This layer's mean shift is negative from the blank and positive from the stack with no layer, so the calculation doesn't show which way it moves a threshold.", "threshold_shift_of_all_cells_V": {"mean": -0.066, "standard_error": 0.079, "cells": 108, "mean_from_the_stack_with_no_layer": 0.228}, "r2SCAN": {"vacuum_step_hafnia_less_silica_eV": -0.706, "slab_gap_eV": 0.281, "highest_filled_state_shares": {"O": 0.94, "Si": 0.0, "Hf": 0.05, "Tc": 0.01, "Ga": 0.0}, "lowest_empty_state_shares": {"O": 0.5, "Si": 0.02, "Hf": 0.0, "Tc": 0.48, "Ga": 0.0}, "threshold_shift_V": -0.974, "largest_force_left_eV_per_angstrom": 0.402, "dopants": {"Ga": {"effective_coordination_number": 3.78, "oxygen_bond_angstrom": 1.845, "share_of_its_oxygens_on_Si": 0.43, "share_of_its_oxygens_on_Hf": 0.43}, "Tc": {"effective_coordination_number": 4.27, "oxygen_bond_angstrom": 1.759, "share_of_its_oxygens_on_Si": 0.11, "share_of_its_oxygens_on_Hf": 0.58}}, "Si_O_Si_bridges": 43, "oxygens_on_one_Si": 10, "O_O_bonds": 0}, "structure_from_the_learned_potentials": {"cell_angstrom": [10.5, 10.5, 31.0], "elements": "O O Si O O Si O Si Si O O O Si O O O O O O O O O O Si O O O O O Si Si O Si Si O O O O Si O O O O Si Si O Si Si Si O O Si Si O Si O O O Si O O O Si O Si O O Si O O O Si O O Hf O O O Hf O Hf O O O O O O Hf O O Hf O O O O O Hf O Hf O Hf O Hf O Hf Hf O Hf Hf Hf O Hf O O Hf O O Hf O Hf O Hf O O O O O O O O Hf Hf O Hf O O O O Hf O Hf O O O Tc Ga Ga O Tc O O O O Ga O O O O O O O Tc Ga O Tc O O O O O O O", "tags": "1011100100000111101111000110011001011110001000101000001011010010000110101212212112111221121111211222112222122221212121221122122111121112222112121111111111111111111111111111", "positions_angstrom": [[9.485, 9.634, 10.735], [4.267, 9.809, 9.025], [2.568, 0.834, 12.234], [7.721, 9.38, 16.145], [2.806, 2.308, 12.819], [1.011, 0.326, 6.978], [6.202, 9.382, 7.104], [0.468, 9.544, 11.426], [4.406, 6.244, 7.446], [1.91, 1.123, 5.876], [3.037, 5.492, 7.837], [6.726, 3.792, 5.417], [10.164, 8.204, 6.865], [1.095, 6.459, 10.231], [2.69, 4.701, 20.669], [3.392, 10.212, 13.081], [8.957, 4.074, 11.432], [7.624, 4.59, 7.835], [5.718, 6.542, 12.523], [7.215, 8.636, 11.664], [2.999, 0.838, 10.654], [1.729, 9.158, 10.462], [8.337, 10.475, 8.095], [10.288, 6.881, 9.406], [7.386, 8.302, 9.144], [2.023, 4.065, 9.618], [0.264, 8.297, 12.532], [5.408, 3.419, 7.698], [9.9, 5.67, 8.4], [3.999, 8.952, 13.934], [6.579, 7.864, 12.919], [10.489, 1.35, 7.683], [3.357, 1.663, 6.403], [2.031, 5.249, 10.733], [8.288, 2.269, 6.763], [1.541, 4.546, 12.116], [3.468, 5.983, 11.068], [3.804, 4.82, 13.326], [8.297, 8.482, 10.495], [9.252, 4.658, 5.913], [2.946, 2.609, 7.684], [0.332, 9.541, 6.252], [5.633, 8.876, 13.725], [2.288, 4.052, 8.012], [7.985, 3.82, 6.445], [8.599, 2.178, 9.399], [7.983, 2.984, 10.675], [4.647, 9.438, 7.484], [2.747, 10.14, 9.581], [0.233, 6.815, 6.23], [1.908, 10.267, 8.202], [6.268, 4.406, 8.688], [8.918, 1.454, 8.001], [4.84, 5.424, 6.081], [10.376, 4.719, 18.564], [10.433, 8.205, 8.479], [3.445, 7.536, 13.289], [6.613, 3.75, 10.113], [7.622, 9.087, 7.758], [9.14, 7.104, 10.534], [4.16, 0.255, 6.631], [5.475, 5.844, 8.655], [2.469, 3.85, 13.277], [4.175, 7.852, 7.237], [10.364, 5.351, 6.868], [8.543, 8.26, 6.705], [1.026, 4.237, 7.011], [4.102, 6.22, 12.554], [7.973, 7.42, 13.738], [4.233, 2.712, 5.487], [7.757, 1.98, 11.948], [5.255, 3.833, 6.102], [10.462, 6.375, 14.603], [6.608, 0.727, 25.523], [7.19, 2.444, 21.507], [6.611, 4.226, 25.533], [1.357, 0.725, 25.524], [6.216, 4.252, 18.514], [2.652, 9.467, 25.154], [3.062, 9.657, 20.899], [6.862, 5.835, 21.56], [9.378, 2.474, 23.764], [5.416, 0.563, 21.888], [5.343, 9.17, 20.016], [6.762, 3.8, 13.694], [9.049, 7.726, 25.576], [6.656, 5.973, 23.571], [4.48, 3.937, 19.909], [5.454, 4.229, 21.774], [6.653, 9.476, 23.566], [1.295, 5.839, 21.4], [8.007, 0.634, 21.764], [1.388, 1.015, 19.706], [7.888, 9.246, 19.611], [6.657, 2.483, 23.569], [7.982, 4.285, 21.879], [7.38, 2.123, 18.371], [1.405, 5.971, 23.571], [2.655, 2.47, 25.157], [6.609, 7.728, 25.525], [6.919, 9.524, 21.514], [5.798, 2.119, 19.829], [7.904, 9.473, 25.15], [4.125, 9.469, 23.764], [10.491, 0.724, 24.05], [7.905, 2.472, 25.154], [1.279, 9.654, 17.062], [7.905, 5.973, 25.156], [2.653, 5.968, 25.159], [10.49, 7.723, 24.05], [3.798, 7.72, 25.581], [4.239, 0.632, 20.114], [3.803, 4.219, 25.583], [0.05, 9.292, 19.612], [5.239, 7.721, 24.054], [0.309, 7.748, 21.713], [4.127, 5.971, 23.771], [0.26, 0.385, 18.169], [1.356, 7.72, 25.526], [10.494, 4.224, 24.054], [3.426, 7.936, 18.778], [1.146, 9.687, 21.261], [9.049, 0.721, 25.575], [9.376, 9.475, 23.758], [5.482, 7.693, 21.953], [3.797, 0.715, 25.577], [1.407, 2.48, 23.57], [6.118, 7.764, 17.669], [0.337, 4.193, 21.937], [0.915, 2.018, 16.851], [7.295, 5.817, 18.013], [5.244, 4.223, 24.058], [3.574, 3.464, 18.222], [1.354, 2.548, 21.156], [7.047, 5.509, 15.894], [4.13, 2.473, 23.77], [1.403, 9.472, 23.567], [9.053, 4.222, 25.577], [5.239, 0.721, 24.051], [8.098, 7.793, 21.729], [9.252, 7.74, 20.06], [1.36, 4.223, 25.532], [3.835, 0.25, 18.208], [9.377, 5.974, 23.767], [9.772, 7.742, 13.956], [8.647, 3.207, 13.043], [3.049, 9.677, 17.034], [6.48, 0.103, 18.095], [6.427, 3.952, 15.373], [9.312, 3.337, 14.688], [3.726, 9.09, 15.493], [5.05, 6.182, 19.939], [0.414, 0.881, 21.975], [1.903, 3.174, 17.87], [7.052, 2.615, 16.285], [9.937, 8.977, 15.046], [8.896, 0.891, 17.797], [0.961, 0.368, 12.239], [8.662, 7.691, 17.939], [8.396, 2.549, 19.902], [2.973, 7.209, 21.382], [4.214, 7.754, 20.293], [0.322, 3.401, 15.657], [0.787, 4.641, 17.164], [7.291, 9.07, 17.732], [3.343, 2.295, 20.849], [0.1, 6.008, 19.589], [4.781, 3.947, 15.598], [0.612, 3.444, 19.333], [1.781, 3.814, 14.695], [7.827, 6.225, 19.84], [8.881, 4.573, 17.975]]}, "structure_after_r2SCAN": {"cell_angstrom": [10.5, 10.5, 31.0], "elements": "O O Si O O Si O Si Si O O O Si O O O O O O O O O O Si O O O O O Si Si O Si Si O O O O Si O O O O Si Si O Si Si Si O O Si Si O Si O O O Si O O O Si O Si O O Si O O O Si O O Hf O O O Hf O Hf O O O O O O Hf O O Hf O O O O O Hf O Hf O Hf O Hf O Hf Hf O Hf Hf Hf O Hf O O Hf O O Hf O Hf O Hf O O O O O O O O Hf Hf O Hf O O O O Hf O Hf O O O Tc Ga Ga O Tc O O O O Ga O O O O O O O Tc Ga O Tc O O O O O O O", "tags": "1011100100000111101111000110011001011110001000101000001011010010000110101212212112111221121111211222112222122221212121221122122111121112222112121111111111111111111111111111", "positions_angstrom": [[9.454, 9.644, 10.722], [4.267, 9.809, 9.025], [2.536, 0.89, 12.211], [7.262, 9.434, 15.725], [2.763, 2.365, 12.785], [1.011, 0.326, 6.978], [6.202, 9.382, 7.104], [0.433, 9.607, 11.416], [4.406, 6.244, 7.446], [1.91, 1.123, 5.876], [3.037, 5.492, 7.837], [6.726, 3.792, 5.417], [10.164, 8.204, 6.865], [1.115, 6.479, 10.206], [2.172, 4.957, 20.393], [3.348, 10.251, 13.033], [8.834, 4.087, 11.432], [7.624, 4.59, 7.835], [5.656, 6.508, 12.528], [7.202, 8.59, 11.675], [2.968, 0.872, 10.626], [1.702, 9.184, 10.478], [8.337, 10.475, 8.095], [10.288, 6.881, 9.406], [7.386, 8.302, 9.144], [1.983, 4.047, 9.603], [0.154, 8.397, 12.592], [5.408, 3.419, 7.698], [9.9, 5.67, 8.4], [3.887, 8.95, 13.873], [6.489, 7.844, 12.907], [10.489, 1.35, 7.683], [3.357, 1.663, 6.403], [2.008, 5.234, 10.71], [8.288, 2.269, 6.763], [1.476, 4.579, 12.088], [3.478, 5.888, 11.036], [3.675, 4.88, 13.412], [8.282, 8.473, 10.496], [9.252, 4.658, 5.913], [2.946, 2.609, 7.684], [0.332, 9.541, 6.252], [5.53, 8.859, 13.68], [2.288, 4.052, 8.012], [7.985, 3.82, 6.445], [8.599, 2.178, 9.399], [7.936, 2.964, 10.654], [4.647, 9.438, 7.484], [2.742, 10.152, 9.583], [0.233, 6.815, 6.23], [1.908, 10.267, 8.202], [6.268, 4.406, 8.688], [8.918, 1.454, 8.001], [4.84, 5.424, 6.081], [9.916, 4.885, 18.345], [10.433, 8.205, 8.479], [3.348, 7.574, 13.131], [6.566, 3.716, 10.096], [7.622, 9.087, 7.758], [9.151, 7.11, 10.54], [4.16, 0.255, 6.631], [5.475, 5.844, 8.655], [2.35, 3.877, 13.285], [4.175, 7.852, 7.237], [10.364, 5.351, 6.868], [8.543, 8.26, 6.705], [1.026, 4.237, 7.011], [4.03, 6.211, 12.535], [7.9, 7.392, 13.755], [4.233, 2.712, 5.487], [7.717, 1.924, 11.896], [5.255, 3.833, 6.102], [10.384, 6.564, 14.72], [6.031, 0.799, 25.275], [6.635, 2.564, 21.232], [6.034, 4.298, 25.285], [0.78, 0.797, 25.276], [5.52, 4.53, 18.406], [2.076, 9.539, 24.907], [2.607, 9.848, 20.603], [6.327, 5.951, 21.271], [8.802, 2.547, 23.516], [4.842, 0.686, 21.632], [4.806, 9.359, 19.723], [6.417, 3.506, 13.597], [8.473, 7.799, 25.328], [6.08, 6.045, 23.323], [3.872, 4.127, 19.7], [4.935, 4.291, 21.522], [6.076, 9.548, 23.318], [0.721, 5.936, 21.153], [7.44, 0.761, 21.559], [0.989, 1.334, 19.212], [7.346, 9.353, 19.437], [6.08, 2.555, 23.321], [7.463, 4.42, 21.469], [6.959, 1.803, 18.158], [0.828, 6.043, 23.323], [2.078, 2.542, 24.909], [6.032, 7.8, 25.277], [6.338, 9.674, 21.262], [5.328, 2.172, 19.541], [7.328, 9.545, 24.902], [3.548, 9.541, 23.516], [9.914, 0.796, 23.802], [7.329, 2.545, 24.906], [0.971, 9.576, 16.848], [7.328, 6.046, 24.908], [2.077, 6.04, 24.911], [9.913, 7.796, 23.802], [3.222, 7.793, 25.334], [3.676, 0.889, 19.826], [3.226, 4.291, 25.335], [-0.324, 9.396, 19.503], [4.662, 7.793, 23.806], [-0.374, 7.79, 21.575], [3.551, 6.043, 23.523], [-0.119, 0.254, 17.904], [0.78, 7.792, 25.278], [9.917, 4.296, 23.806], [2.993, 8.116, 18.446], [0.768, 9.53, 21.189], [8.473, 0.793, 25.327], [8.8, 9.547, 23.51], [4.776, 7.902, 21.683], [3.221, 0.788, 25.329], [0.831, 2.552, 23.322], [5.892, 7.769, 17.391], [-0.184, 4.261, 21.728], [0.299, 2.018, 16.696], [6.725, 5.832, 17.754], [4.667, 4.295, 23.81], [3.0, 3.302, 18.148], [0.763, 2.586, 20.993], [6.18, 5.404, 15.655], [3.553, 2.545, 23.522], [0.826, 9.544, 23.32], [8.476, 4.294, 25.329], [4.662, 0.793, 23.804], [7.444, 7.858, 21.533], [8.702, 7.913, 19.896], [0.784, 4.295, 25.284], [3.362, 0.365, 17.944], [8.801, 6.046, 23.519], [9.647, 7.852, 13.99], [8.455, 3.199, 13.022], [2.776, 9.473, 16.99], [5.939, 0.033, 17.726], [5.926, 3.726, 15.219], [9.046, 3.584, 14.62], [3.509, 9.006, 15.404], [4.383, 6.377, 19.81], [-0.009, 0.826, 21.652], [1.293, 2.908, 17.983], [6.886, 2.724, 16.286], [9.665, 9.112, 15.05], [8.409, 0.473, 17.591], [0.923, 0.431, 12.21], [8.479, 8.082, 17.686], [7.908, 2.497, 19.608], [2.14, 7.572, 21.022], [3.644, 8.0, 20.084], [0.048, 3.534, 15.601], [0.414, 4.684, 17.052], [7.02, 9.152, 17.363], [2.757, 2.466, 20.752], [-0.424, 6.193, 19.366], [4.342, 3.253, 15.431], [-0.003, 3.625, 19.236], [1.538, 3.786, 14.621], [7.252, 6.473, 19.515], [8.435, 4.846, 17.705]]}, "run_times": ["melt and quench of 2 cells with the learned potential PET-MAD, 64 runs (172 atoms): 3,094 to 6,171 s each on 4 vCPUs (AMD EPYC, Intel Xeon).", "r²SCAN relaxation, 128 runs (172 atoms): 133 to 1,219 s each on 16 vCPUs (AMD EPYC, Intel Xeon).", "HSE06 single point, 4 runs (172 atoms): 680 to 1,584 s each on 16 vCPUs (AMD EPYC, Intel Xeon)."]}